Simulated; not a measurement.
{"formula": "K6MnS4", "space_group": "P6_3mc", "property": "surface energy and band edges", "of": {"face": "(1 1 -2 0)", "termination": "K, with KS at 0.72 Å beneath it as cut"}, "method": {"name": "r²SCAN+rVV10 on a slab, with HSE06 for the band edges that are marked so", "program": "dft", "known_error": "Magnets with a gap are untested, and on ten faces of other crystals ionisation energies were on average 0.8 eV too low in r²SCAN and 0.4 eV off in HSE06, and up to 1.7 and 1.1 too low."}, "notes": ["The slab was started in the crystal's magnetic order, and no other was tried at the face.", "The band edges are the crystal's own, and leave out the face's states in the gap.", "The moments are sizes, for each element's outermost atoms, however deep those lie. Each is within a sphere whose radius is about 0.4 of its atom's shortest bond, so a change in that bond at the face changes the value by that alone.", "The cut isn't flat, but goes round some atoms.", "The cut breaks 15.5 K–S (3.11 to 3.67 Å) bonds per nm², for the two new faces together.", "The slab's atoms weren't shaken in DFT, so any distortion that orders the orbitals at the face may have been missed. In our tests with a U on six faces whose ions have a choice of orbitals, shaking lowered two surface energies, by 12 and 23%.", "The slab is bare and stoichiometric. A learned potential (PET-OMat) chose its cut and starting positions, from which r²SCAN+rVV10 relaxed it, with its middle held. A reconstruction may have been missed.", "The remaining notes are on the crystal's structure and ground state.", "Without a U, the gap in r²SCAN+rVV10 of a compound with moments on an open d shell can be several times too narrow.", "r²SCAN+rVV10 can choose the wrong magnetic order, or give one to a crystal that really has none."], "caution": "Some of these results are doubtful; see the notes after them.", "values": {"surface_energy_J_per_m2": 0.4, "ionisation_energy_eV": 2.46, "electron_affinity_eV": 0.57, "ionisation_energy_hse06_eV": 3.01, "electron_affinity_hse06_eV": 0.24, "gap_at_face_eV": 1.61, "empty_surface_states_below_conduction_bottom_eV": 0.28, "tensile_surface_stress_averaged_over_directions_N_per_m": 0.0, "outer_atoms_move_out_from_slab_middle_A": {"K": -0.05}, "moment_within_spheres_of_topmost_atoms_μB": {"Mn": 4.2}, "their_moment_within_spheres_in_the_crystal_μB": {"Mn": 4.19}}, "structure": {"cell": {"a": 9.815, "c": 7.583}, "sites": [["K", "6c", 0.1467, 0.8533, 0], ["K", "6c", 0.4717, 0.5283, 0.3199], ["Mn", "2b", "1/3", "2/3", 0.704], ["S", "2b", "1/3", "2/3", 0.0272], ["S", "6c", 0.196, 0.804, 0.6048]], "relaxed_in": "r²SCAN+rVV10", "starting_structure": "a measured one from the Crystallography Open Database", "slab": {"atoms": 110, "thickness_A": 24.5, "surface_cell": {"a": 7.58, "b": 17.0, "gamma": 90.0}}}, "ground_state": {"method": "r²SCAN+rVV10", "program": "dft", "energy_above_hull_meV_per_atom": 0, "magnetic_order": "antiferromagnetic"}, "notes_on_the_results": {"notes": ["The lowest of the face's empty states lies only 0.85 eV under the vacuum level, and so may reach well outside the face."]}, "run_times": {"this_property": ["The learned potential PET-OMat, first guess at the structure, which DFT may not use (22 atoms): 10 s on 4 vCPUs (Intel Xeon).", "The learned potential PET-OMat, screening and relaxations of candidate slabs, 4 runs: from 1.9 min (at most 96 atoms, 1 face) to 6.1 min (at most 96 atoms, 11 faces) on 16 vCPUs (AMD EPYC), summing to 14 min.", "r²SCAN+rVV10 relaxation in a fixed cell, 5 runs (spin-polarised, cell with vacuum): from 60 s (44 atoms, 6 k-points, 5 steps) to 2.8 min (88 atoms, 2 k-points, 8 steps) on 16 vCPUs (AMD EPYC), summing to 8.1 min.", "r²SCAN+rVV10 relaxation in a fixed cell (132 atoms, 6 k-points, spin-polarised, cell with vacuum, 5 steps): 7.9 min on 32 vCPUs (AMD EPYC).", "r²SCAN+rVV10 single point, 15 runs (spin-polarised): from 13 s (22 atoms, 3×3×3 k-mesh) to 7.8 min (132 atoms, 6 k-points, cell with vacuum) on 16 vCPUs (AMD EPYC), summing to 30 min.", "r²SCAN+rVV10 single point (132 atoms, 24 k-points, spin-polarised, cell with vacuum): 37 min on 32 vCPUs (Intel Xeon).", "r²SCAN+rVV10 single point with band energies, 4 runs (spin-polarised): from 13 s (22 atoms, 3×3×3 k-mesh, bands at 1 k-point) to 14 min (132 atoms, 6 k-points, bands at 14 k-points, cell with vacuum) on 16 vCPUs (AMD EPYC), summing to 26 min.", "HSE06 single point with band energies (22 atoms, 3×3×3 k-mesh, bands at 1 k-point, spin-polarised): 94 s on 16 vCPUs (AMD EPYC).", "HSE06 single point, 3 runs (spin-polarised, cell with vacuum): from 2.9 min (44 atoms, 4 k-points) to 8.1 min (88 atoms, 2 k-points) on 16 vCPUs (AMD EPYC), summing to 15 min.", "Together these used 49 vCPU-hours.", "These runs were for 3 cuts of its faces together."]}}